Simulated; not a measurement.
{"formula": "Na3B3O4(OH)4", "space_group": "Cc", "property": "refractive index and optical absorption", "method": {"name": "r²SCAN by independent particles, moved to HSE06's gap, without excitons, local fields, phonons or spin–orbit coupling", "program": "dft", "known_error": "In our tests on 54 crystals with direct gaps over 1.2 eV, it missed the refractive index measured below the gap by 3% on average, while Abbe numbers were about a quarter too high, and absorption near the edge was often only half the measured."}, "notes": ["The onsets share the error of HSE06's gap. In our tests on 19 crystals other than halides to which it gave over 6 eV, HSE06 missed the measured gap, mostly an edge of absorption, by 0.65 eV on average, and was usually too narrow.", "The remaining notes are on the crystal's structure and ground state.", "The gap in r²SCAN is typically 20 to 30% too narrow, by our tests."], "values": {"refractive_index_at_long_wavelengths": 1.51, "electronic_permittivity": 2.28, "refractive_index_at_589_nm": 1.52, "refractive_index_at_589_nm_by_polarisation": {"at 10° from c": 1.5, "along b": 1.53, "nearly perpendicular to the bc plane": 1.53}, "birefringence_at_long_wavelengths": 0.033, "birefringence_at_589_nm": 0.034, "abbe_number": 79, "onset_of_direct_absorption_at_1_per_μm_eV": 7.02, "onset_above_band_gap_eV": 0.35, "onset_of_direct_absorption_at_10_per_μm_eV": 8.27, "direct_absorption_at_589_nm_per_μm": 0, "efficiency_of_an_ideal_solar_cell_0.5_μm_thick_by_direct_absorption_percent": 0.0}, "structure": {"cell": {"a": 12.804, "b": 7.696, "c": 6.932, "beta": 98.44}, "sites": [["Na", "4a", 0, 0.0122, 0], ["Na", "4a", 0.09, 0.4079, 0.4232], ["Na", "4a", 0.3447, 0.0905, 0.5342], ["H", "4a", 0.0459, 0.2728, 0.8571], ["H", "4a", 0.1473, 0.0405, 0.3159], ["H", "4a", 0.206, 0.2256, 0.8372], ["H", "4a", 0.3812, 0.2492, 0.8915], ["B", "4a", 0.1977, 0.2181, 0.1355], ["B", "4a", 0.2868, 0.4874, 0.6909], ["B", "4a", 0.3973, 0.2387, 0.1906], ["O", "4a", 0.1187, 0.1465, 0.2502], ["O", "4a", 0.1616, 0.1682, 0.9273], ["O", "4a", 0.1956, 0.4109, 0.1528], ["O", "4a", 0.2811, 0.3139, 0.7], ["O", "4a", 0.3003, 0.1469, 0.2062], ["O", "4a", 0.3846, 0.4294, 0.2186], ["O", "4a", 0.4352, 0.2119, 1.0004], ["O", "4a", 0.4769, 0.1684, 0.3455]], "relaxed_in": "r²SCAN", "starting_structure": "a measured one from the Crystallography Open Database"}, "ground_state": {"method": "r²SCAN", "program": "dft", "energy_above_hull_meV_per_atom": 1, "magnetic_order": "none"}, "notes_on_the_results": {"notes": ["Every transition is moved up by 1.20 eV, which makes the least direct gap 6.71 eV, as in HSE06. The band gap in HSE06 is 6.67 eV, and without phonons nothing is absorbed between the two.", "The transition across r²SCAN's least direct gap, at Γ, is weak: its Kane energy 2|p|²/m is 0.16 eV, as a mean over polarisations. The first transition at that point whose mean Kane energy is 1 eV or more lies 0.84 eV higher.", "Direct absorption that is under 1 per μm, but can still matter in a thick piece, begins at the least direct gap of 6.71 eV.", "Some polarisation reaches 1 per μm at 6.91 eV, and at 7.47 eV all of them do, a spread of 0.56 eV. The first polarisation lies perpendicular to the bc plane and the last along b, 90° apart.", "Up to 14 eV, the mean ε₂, smoothed, has peaks of 1.7 at 9.5 eV and 1.6 at 12.1 eV."]}, "run_times": {"this_property": ["HSE06 single point with band energies (36 atoms, 18 k-points, bands at 5 k-points): 41 s on 16 vCPUs (AMD EPYC).", "r²SCAN single point with independent-particle optics, 2 runs (36 atoms, 50 k-points): 21 s (1 k-point for the optics, 62 empty bands) and 4.9 min (90 empty bands) on 16 vCPUs (AMD EPYC).", "Together these used 95 vCPU-minutes."]}}